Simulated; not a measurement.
{"formula": "La6N5F", "space_group": "C2/m", "property": "plasma frequency and Fermi velocity", "method": {"name": "r²SCAN", "program": "The DFT code and BoltzTraP2 26.3.1", "known_error": "In our tests on 28 metals, its plasma frequencies missed the measured ones by 13% in the median and were mostly too high, most of all in the magnets Fe and FeSn, at 1.7 and 2.6 times the measured."}, "notes": ["BoltzTraP2 interpolated the bands from 282 irreducible k-points. The sums over the Fermi surface are at 300 K, without spin–orbit coupling. The plasma frequency is Drude's, unscreened. All electrons are taken to have one mean free path λ, which isn't calculated. Correlations that make electrons heavier are left out."], "structure": {"cell": {"a": 6.476, "b": 11.224, "c": 6.467, "beta": 109.64}, "sites": [["La", "4i", 0.2377, 0, 0.7607], ["La", "8j", 0.2418, 0.1737, 0.2456], ["N", "2a", 0, 0, 0], ["N", "4g", 0, 0.3276, 0], ["N", "4h", 0, 0.1648, 0.5], ["F", "2d", 0, 0.5, 0.5]], "relaxed_in": "r²SCAN", "starting_structure": "a calculated one from the Alexandria database"}, "values": {"plasma_frequency_eV": 3.96, "rms_fermi_velocity_1e5_m_per_s": 6.72, "resistivity_times_mean_free_path_1e-16_ohm_m2": 21.6, "lowest_plasma_frequency_eV": 3.71, "highest_plasma_frequency_eV": 4.14, "resistivity_times_mean_free_path_along_best_axis_1e-16_ohm_m2": 20.2, "resistivity_times_mean_free_path_along_worst_axis_1e-16_ohm_m2": 23.6}, "ground_state": {"method": "r²SCAN", "program": "dft", "energy_above_hull_meV_per_atom": 0, "magnetic_order": "none"}, "notes_on_the_results": {"notes": ["The plasma frequency is 4.14 eV along b, 4.02 at 13° from [10−1] and 3.71 at 13° from [101], with a root mean square of 3.96. On their own k-mesh, these sums have 0.25 states per eV and atom at the Fermi level.", "The resistivity times λ is 20.2 × 10⁻¹⁶ Ω m² along b, 21.2 at 14° from a and 23.6 at 14° from the normal to the ab plane, with a harmonic mean of 21.6."]}, "run_times": {"this_property": ["r²SCAN single point with band energies, 3 runs (12 atoms, 6×6×6 k-mesh): from 14 s (bands at 100 k-points) to 29 s (bands at 320 k-points) on 16 vCPUs (AMD EPYC), summing to 68 s.", "BoltzTraP2, band interpolation and Boltzmann transport, 2 runs (12 atoms): 4 s (3 bands, 100 irreducible k-points) and 4 s (4 bands, 282 irreducible k-points) on 4 vCPUs (Intel Xeon).", "Together these used 19 vCPU-minutes."]}}